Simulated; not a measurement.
{"formula": "K2TcOCl5", "space_group": "Pnma", "property": "relaxed structure and formation energy", "method": {"name": "r²SCAN+rVV10", "program": "dft"}, "notes": ["A learned potential took the relaxation's first steps, and DFT finished it. No distortion of lower symmetry was looked for, except any that an order of spins or orbitals brings, so the crystal may be unstable against one.", "The hull is built from a list of measured and predicted phases of these elements, in the same method. Most of those were relaxed by a learned potential and then loosely by DFT, which in a few left the potential's cell as it was.", "In our tests the cohesive energies of 22 transition metals missed by 0.4 eV per atom on average, and a compound carries its elements' errors in proportion.", "The density takes Tc's mass number as 98.", "A label such as Cl1 counts that element's sites, in the structure's order.", "The formation energy is relative to bcc K, hcp Tc, O₂ molecules and Cl₂ molecules.", "Our list of phases has no other structure of this formula, so none was compared.", "Technetium has no stable isotope, so this crystal is radioactive."], "caution": "Some of these results are doubtful; see the notes after them.", "values": {"formation_energy_eV_per_atom": -1.68, "energy_above_hull_meV_per_atom": 50, "cohesive_energy_eV_per_atom": 3.67, "band_gap_eV": 0.87, "gap_is_direct": true, "least_direct_gap_eV": 0.87, "density_g_per_cm3": 2.88, "volume_Å3_per_atom": 23.65, "magnetic_order": "none", "dimensions_of_bonding": 3, "is_polar": false, "nearest_neighbours_Å": {"Tc–O": 1.63, "Tc–Cl": 2.37, "K–Cl": 3.16}, "neighbours": {"K": "10 Cl at 3.16 to 3.49 Å", "Tc": "1 O at 1.63 Å and 5 Cl (1 at 2.37, 3 at 2.38 and 1 at 2.57 Å) [TcOCl₅ octahedron, uneven bonds, angles 82 to 99°]", "O": "1 Tc at 1.63 Å", "Cl1, Cl2, Cl3 and Cl4": "1 Tc at 2.37 to 2.57 Å and 4 K at 3.16 to 3.49 Å"}, "shortest_distances_of_other_pairs_Å": {"K–O": 3.73}, "lowest_mixture_of_other_formulas": [{"formula": "K2TcCl6", "space_group": "Fm-3m", "share_of_atoms": 0.75, "formation_energy_eV_per_atom": -1.712, "structure_is_from": "the Materials Project"}, {"formula": "KTcO4", "space_group": "I4_1/a", "share_of_atoms": 0.167, "formation_energy_eV_per_atom": -1.864, "structure_is_from": "the Materials Project"}, {"formula": "KCl3", "space_group": "Pnma", "share_of_atoms": 0.056, "formation_energy_eV_per_atom": -1.281, "structure_is_from": "our own calculations"}, {"formula": "KCl", "space_group": "Fm-3m", "share_of_atoms": 0.028, "formation_energy_eV_per_atom": -2.288, "structure_is_from": "the Materials Project"}], "energy_above_that_mixture_meV_per_atom": 50}, "structure": {"cell": {"a": 12.925, "b": 9.872, "c": 6.673}, "sites": [["K", "8d", 0.1434, 0.0007, 0.166], ["Tc", "4c", 0.408, 0.25, 0.1629], ["O", "4c", 0.0062, 0.25, 0.4913], ["Cl", "4c", 0.2501, 0.25, 0.3958], ["Cl", "4c", 0.2764, 0.25, 0.9148], ["Cl", "4c", 0.5, 0.25, 0.4717], ["Cl", "8d", 0.1058, 0.5099, 0.6841]], "relaxed_in": "r²SCAN+rVV10", "before_relaxation": {"source": "a calculated one from the Materials Project", "space_group": "Pnma", "cell": {"a": 13.571, "b": 10.195, "c": 7.005}, "sites": [["K", "8d", 0.1439, 0.0006, 0.1647], ["Tc", "4c", 0.4047, 0.25, 0.1687], ["O", "4c", 0.0007, 0.25, 0.4796], ["Cl", "4c", 0.2544, 0.25, 0.391], ["Cl", "4c", 0.2807, 0.25, 0.9249], ["Cl", "4c", 0.4966, 0.25, 0.4616], ["Cl", "8d", 0.1068, 0.5159, 0.6869]]}}, "notes_on_the_results": {"notes": ["The relaxed crystal is itself among the listed phases, one from the Materials Project, and the Materials Project or the COD lists a sample in its space group.", "No moments survive from a start with parallel spins.", "The band gap is direct, at Γ.", "At its size, the gap in r²SCAN+rVV10 is typically 20 to 40% too narrow, by our tests, and can be under half the real one."], "on_the_method": {"known_error": "On compounds with a large volume per atom in our tests, it missed measured formation enthalpies by 0.06 eV per atom and volumes by 1.7% on average. Its competing phases and elements may have used any of our builds. Put on one zero, their energies agreed within 0.13 meV per atom in nine of ten, but about one magnetic run in fifty ended in another state."}}, "run_times": {"relaxation_and_ground_state": ["The learned potential PET-MAD, first guess at the structure, which DFT may not use (36 atoms): 17 s on 4 vCPUs (Intel Xeon).", "r²SCAN+rVV10 single point, 3 runs (36 atoms): from 18 s (48 k-points) to 48 s (12 k-points, spin-polarised) on 16 vCPUs (AMD EPYC), summing to 88 s.", "r²SCAN+rVV10 relaxation (36 atoms, 24 k-points, 6 steps): 26 s on 16 vCPUs (AMD EPYC).", "r²SCAN+rVV10 single point with band energies, 2 runs (36 atoms, 36 k-points): 11 s (bands at 4 k-points) and 28 s (bands at 54 k-points) on 16 vCPUs (AMD EPYC).", "Together these used 42 vCPU-minutes."]}}